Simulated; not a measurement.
{"formula": "Y2Nb4Al3N3", "space_group": "C2/c", "property": "orbital make-up of the electronic states", "method": {"name": "r²SCAN, with Löwdin's projections of the states", "program": "our DFT code", "known_error": "In our tests on 61 crystals, our DFT code and VASP agreed within 0.05 eV on a centre and 1 point on a share nine times in ten, but another choice of orbitals often changes a share by 10 to 60% of itself, and typically moves a centre by 0.1 eV, or by 0.3 for an early metal's d and 0.7 for a metal's p."}, "notes": ["Our DFT code projects the states on free atoms' orbitals, made orthogonal by Löwdin's method, and our own script averages over energy, so counts and shares are approximate.", "A shell's centre is the mean energy of the middle 80% of its filled states, over all its element's atoms, and its marks are the means around their 10% and 90% points. Its count includes its share of the bonds, so a formally empty shell has one too.", "What a shell has below the lowest energy that is counted, as in the 2s bands of N, O and F, is left out, so its count can be short.", "Energies are from the Fermi level, and states are counted down to −12 eV. A shell may have gaps between its marks, so its centre is a mean and needn't be a level. Weight in a distant band can pull a mark far out, and the centre too.", "Densities of states are of both spins, and are converged to about 5%, except beside narrow peaks and in dips. Those at the Fermi level are averaged over about 0.1 eV, so beside a steep edge they take in its tail.", "The rest of the states lies in shells that aren't named, such as most elements' outer s, or in no orbital, as between the atoms. Most metals' empty p shells aren't projected on, so their neighbours' counts and shares take in part of that weight.", "The d shell of Y is wide enough to take in part of the neighbours' states, so its weight in the filled states and at the Fermi level can be too high."], "values": {"filled_shells": {"Y 4d": {"electrons_per_atom": 1.9, "centre_eV": -2.7, "lower_mark_eV": -6.2, "upper_mark_eV": -0.3}, "Nb 4d": {"electrons_per_atom": 3.9, "centre_eV": -2.95, "lower_mark_eV": -6.2, "upper_mark_eV": -0.4}, "Al 3p": {"electrons_per_atom": 2.3, "centre_eV": -2.93, "lower_mark_eV": -6.5, "upper_mark_eV": -1.1}, "N 2p": {"electrons_per_atom": 4.0, "centre_eV": -5.57, "lower_mark_eV": -6.5, "upper_mark_eV": -3.8}}, "states_at_the_fermi_level_per_eV_per_atom": 0.47, "mean_states_per_eV_per_atom_in_ranges_from_the_fermi_level": {"−1.5 to 0 eV": 0.43, "−0.3 to 0 eV": 0.56, "0 to 0.3 eV": 0.53, "0 to 1.5 eV": 0.51}, "shares_at_the_fermi_level_percent": {"Nb 4d": 57, "Y 4d": 20, "Al 3p": 10, "N 2p": 5, "the rest": 8}, "states_at_the_fermi_level_per_eV_per_atom_of_its_element": {"Y 4d": 0.57, "Nb 4d": 0.8, "Al 3p": 0.18, "N 2p": 0.098}}, "structure": {"cell": {"a": 9.65, "b": 5.598, "c": 14.246, "beta": 103.21}, "sites": [["Y", "8f", 0.0414, 0.0795, 0.8859], ["Nb", "8f", 0.1096, 0.4137, 0.0773], ["Nb", "8f", 0.2257, 0.4204, 0.4224], ["Al", "4e", 0, 0.4299, 0.25], ["Al", "8f", 0.2445, 0.1614, 0.2507], ["N", "4c", 0.25, 0.25, 0], ["N", "8f", 0.0821, 0.2441, 0.5]], "relaxed_in": "r²SCAN", "starting_structure": "a calculated one from the Open Quantum Materials Database"}, "ground_state": {"method": "r²SCAN", "program": "our DFT code", "energy_above_hull_meV_per_atom": 125, "magnetic_order": "none"}, "notes_on_the_results": {"notes": ["Within 1.5 eV of the Fermi level the density of states, per eV and atom and averaged over about 0.1 eV, is highest (0.64) at −0.30 eV. Within 1.5 eV of the Fermi level it is lowest (0.23) at −0.75 eV."]}, "run_times": {"this_property": ["Our DFT code, r²SCAN single point with density of states (24 atoms, 8×8×8 k-mesh, 14×14×14 k-mesh for the density of states): 5.6 min on 16 vCPUs (Intel Xeon)."]}}